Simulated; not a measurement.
{"formula": "SrPtGa3", "space_group": "Cmcm", "property": "electric field gradients and quadrupole couplings", "method": {"name": "r²SCAN", "program": "dft", "known_error": "These runs use's own PAW data, which differ from the ground state's."}, "notes": ["The gradients are for atoms at rest. Vzz is the tensor's principal value of largest size. A coupling is the size of eQVzz/h, for the isotope's tabulated quadrupole moment Q (Stone, IAEA, INDC(NDS)-0833, 2021). A site's number counts its element's sites in the structure's order.", "Spin–orbit coupling is left out, which can move the gradients at and beside Pt. In our tests it moved some heavy elements' by next to nothing, and Bi's in Bi₂Se₃ by over half.", "We haven't compared a gradient at Pt with measurement, so the known error doesn't cover it."], "caution": "Some of these results are doubtful; see the notes after them.", "structure": {"cell": {"a": 6.35, "b": 10.452, "c": 6.064}, "sites": [["Sr", "4c", 0, 0.2389, 0.25], ["Pt", "4c", 0, 0.8932, 0.25], ["Ga", "4c", 0, 0.6552, 0.25], ["Ga", "8e", 0.2702, 0, 0]], "relaxed_in": "r²SCAN", "starting_structure": "a guess, made by putting other elements into another crystal's structure, and relaxing or resizing it with learned potentials"}, "values": {"sites": {"Sr": {"Vzz_1e21_V_per_m2": 2.13, "asymmetry": 0.83, "isotope": "87Sr", "quadrupole_coupling_size_MHz": 15.7, "highest_NQR_line_MHz": 2.46}, "Pt": {"Vzz_1e21_V_per_m2": 12.3, "asymmetry": 0.24, "Vzz_axis": "along c"}, "Ga1": {"Vzz_1e21_V_per_m2": -3.04, "asymmetry": 0.68, "isotope": "69Ga", "quadrupole_coupling_size_MHz": 12.6, "highest_NQR_line_MHz": 6.76}, "Ga2": {"Vzz_1e21_V_per_m2": 2.37, "asymmetry": 0.73, "isotope": "69Ga", "quadrupole_coupling_size_MHz": 9.78, "highest_NQR_line_MHz": 5.31}}}, "ground_state": {"method": "r²SCAN", "program": "dft", "energy_above_hull_meV_per_atom": 0, "magnetic_order": "none"}, "notes_on_the_results": {"notes": ["By Löwdin's projections in the DFT code, Pt's d orbitals hold 9.01 electrons, and dxy + dx²−y² − (dxz + dyz)/2 − dz² is −0.04, with z along the axis of Vzz. These counts move charge from anions to cations, so they compare only between sites with like neighbours, and to about 0.03 electron. A positive imbalance makes Vzz more positive, but uneven p orbitals, which aren't counted, often outweigh it.", "The gradient at Pt is what is left of large parts that cancel.", "At Sr, Ga1 and Ga2, a coarser mesh of k-points may change the gradient by up to a quarter, or by 0.04 × 10²¹ V/m² where it is small.", "Where the asymmetry is near 1, Vzz's sign and axis say little.", "The remaining notes are on the crystal's structure and ground state.", "Learned potentials relaxed some other structures of this formula and put them higher, and DFT didn't calculate them, so one may still be lower."]}, "run_times": {"this_property": ["r²SCAN single point with electric field gradients (10 atoms, 2,000 k-points): 3.0 min on 4 vCPUs (Intel Xeon).", "r²SCAN single point with electric field gradients on a coarser k-mesh as a check (10 atoms, 972 k-points): 62 s on 4 vCPUs (Intel Xeon).", "r²SCAN single point (10 atoms, 448 k-points): 27 s on 4 vCPUs (AMD EPYC).", "Together these used 18 vCPU-minutes."]}}